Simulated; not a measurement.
{"formula": "Sr2Au6InAl", "space_group": "C2/m", "property": "electric field gradients and quadrupole couplings", "method": {"name": "r²SCAN", "program": "dft", "known_error": "These runs use's own PAW data, which differ from the ground state's."}, "notes": ["The gradients are for atoms at rest. Vzz is the tensor's principal value of largest size. A coupling is the size of eQVzz/h, for the isotope's tabulated quadrupole moment Q (Stone, IAEA, INDC(NDS)-0833, 2021). A site's number counts its element's sites in the structure's order.", "Spin–orbit coupling is left out, which can move the gradients at and beside Au and In. In our tests it moved some heavy elements' by next to nothing, and Bi's in Bi₂Se₃ by over half."], "caution": "Some of these results are doubtful; see the notes after them.", "structure": {"cell": {"a": 12.732, "b": 5.684, "c": 8.971, "beta": 131.93}, "sites": [["Sr", "4i", 0.2547, 0, 0.7991], ["Au", "4i", 0.2538, 0, 0.3914], ["Au", "8j", 0.0053, 0.2504, 0.2684], ["In", "2a", 0, 0, 0], ["Al", "2d", 0, 0.5, 0.5]], "relaxed_in": "r²SCAN", "starting_structure": "a calculated one from the Alexandria database"}, "values": {"sites": {"Sr": {"Vzz_1e21_V_per_m2": 1.76, "asymmetry": 0.27, "isotope": "87Sr", "quadrupole_coupling_size_MHz": 13.0, "highest_NQR_line_MHz": 2.15}, "Au1": {"Vzz_1e21_V_per_m2": -19.0, "asymmetry": 0.01, "Vzz_axis": "at 31° to its shortest bond (to Al)", "isotope": "197Au", "quadrupole_coupling_size_MHz": 252, "highest_NQR_line_MHz": 126}, "Au2": {"Vzz_1e21_V_per_m2": -16.7, "asymmetry": 0.28, "Vzz_axis": "at 35° to its shortest bond (to Al)", "isotope": "197Au", "quadrupole_coupling_size_MHz": 221, "highest_NQR_line_MHz": 112}, "In": {"Vzz_1e21_V_per_m2": 8.25, "asymmetry": 0.73, "isotope": "115In", "quadrupole_coupling_size_MHz": 154, "highest_NQR_line_MHz": 24.5}, "Al": {"Vzz_1e21_V_per_m2": -1.99, "asymmetry": 0.68, "isotope": "27Al", "quadrupole_coupling_size_MHz": 7.07, "highest_NQR_line_MHz": 1.97}}}, "ground_state": {"method": "r²SCAN", "program": "dft", "energy_above_hull_meV_per_atom": 91, "magnetic_order": "none"}, "notes_on_the_results": {"notes": ["By Löwdin's projections in the DFT code, Au1's d orbitals hold 9.71 electrons, and dxy + dx²−y² − (dxz + dyz)/2 − dz² is +0.06, with z along the axis of Vzz; Au2's d orbitals hold 9.69 electrons, and dxy + dx²−y² − (dxz + dyz)/2 − dz² is +0.05, with z along the axis of Vzz. These counts move charge from anions to cations, so they compare only between sites with like neighbours, and to about 0.03 electron. A positive imbalance makes Vzz more positive, but uneven p orbitals, which aren't counted, often outweigh it.", "The gradient at Au1 and Au2 is less sure than the known error says. Those of linear gold(I) were 11 to 38% too small, and those of square-planar gold(III) up to 1.9 mm/s off, most of all where the measured one is near zero.", "At Sr, In and Al, a coarser mesh of k-points may change the gradient by up to a quarter, or by 0.04 × 10²¹ V/m² where it is small."]}, "run_times": {"this_property": ["r²SCAN single point with electric field gradients (10 atoms, 1,620 k-points): 70 s on 16 vCPUs (Intel Xeon).", "r²SCAN single point with electric field gradients on a coarser k-mesh as a check (10 atoms, 864 k-points): 3.3 min on 4 vCPUs (Intel Xeon).", "r²SCAN single point (10 atoms, 384 k-points): 26 s on 16 vCPUs (Intel Xeon).", "Together these used 39 vCPU-minutes."]}}